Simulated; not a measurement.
{"formula": "Sc2Pd5Au5", "space_group": "C2/m", "property": "electric field gradients and quadrupole couplings", "method": {"name": "r²SCAN", "program": "our DFT code", "known_error": "These runs use's own PAW data, which differ from the ground state's."}, "notes": ["The gradients are for atoms at rest. Vzz is the tensor's principal value of largest size. A coupling is the size of eQVzz/h, for the isotope's tabulated quadrupole moment Q (Stone, IAEA, INDC(NDS)-0833, 2021). A site's number counts its element's sites in the structure's order.", "Spin–orbit coupling is left out, which can move the gradients at and beside Au. In our tests it moved some heavy elements' by next to nothing, and Bi's in Bi₂Se₃ by over half."], "caution": "Some of these results are doubtful; see the notes after them.", "values": {"sites": {"Sc": {"Vzz_1e21_V_per_m2": 0.69, "asymmetry": 0.52, "isotope": "45Sc", "quadrupole_coupling_size_MHz": 3.68, "highest_NQR_line_MHz": 0.766}, "Pd1": {"Vzz_1e21_V_per_m2": -8.09, "asymmetry": 0.32, "isotope": "105Pd", "quadrupole_coupling_size_MHz": 129, "highest_NQR_line_MHz": 38.0}, "Pd2": {"Vzz_1e21_V_per_m2": -6.37, "asymmetry": 0.05, "isotope": "105Pd", "quadrupole_coupling_size_MHz": 102, "highest_NQR_line_MHz": 30.5}, "Pd3": {"Vzz_1e21_V_per_m2": 4.59, "asymmetry": 0.87, "isotope": "105Pd", "quadrupole_coupling_size_MHz": 73.3, "highest_NQR_line_MHz": 19.8}, "Au1": {"Vzz_1e21_V_per_m2": 19.4, "asymmetry": 0.45, "Vzz_axis": "towards a neighbouring Sc", "isotope": "197Au", "quadrupole_coupling_size_MHz": 256, "highest_NQR_line_MHz": 133}, "Au2": {"Vzz_1e21_V_per_m2": -13.4, "asymmetry": 0.4, "Vzz_axis": "at 44° to its shortest bond (to Pd)", "isotope": "197Au", "quadrupole_coupling_size_MHz": 177, "highest_NQR_line_MHz": 90.9}, "Au3": {"Vzz_1e21_V_per_m2": -8.22, "asymmetry": 0.8, "Vzz_axis": "along b", "isotope": "197Au", "quadrupole_coupling_size_MHz": 109, "highest_NQR_line_MHz": 59.9}}}, "structure": {"cell": {"a": 12.283, "b": 3.95, "c": 9.12, "beta": 116.3}, "sites": [["Sc", "4i", 0.4174, 0, 0.7444], ["Pd", "2a", 0, 0, 0], ["Pd", "4i", 0.0773, 0, 0.7478], ["Pd", "4i", 0.165, 0, 0.4992], ["Au", "2d", 0, 0.5, 0.5], ["Au", "4i", 0.2475, 0, 0.2535], ["Au", "4i", 0.336, 0, 0.003]], "relaxed_in": "r²SCAN", "starting_structure": "a calculated one from the Alexandria database"}, "ground_state": {"method": "r²SCAN", "program": "our DFT code", "energy_above_hull_meV_per_atom": 12, "magnetic_order": "none"}, "notes_on_the_results": {"notes": ["By Löwdin's projections in our DFT code, Au1's d orbitals hold 9.67 electrons, and dxy + dx²−y² − (dxz + dyz)/2 − dz² is +0.06, with z along the axis of Vzz; Au2's d orbitals hold 9.70 electrons, and dxy + dx²−y² − (dxz + dyz)/2 − dz² is −0.02, with z along the axis of Vzz; Au3's d orbitals hold 9.69 electrons, and dxy + dx²−y² − (dxz + dyz)/2 − dz² is −0.01, with z along the axis of Vzz. These counts move charge from anions to cations, so they compare only between sites with like neighbours, and to about 0.03 electron. A positive imbalance makes Vzz more positive, but uneven p orbitals, which aren't counted, often outweigh it.", "The gradient at Pd1, Pd2 and Pd3 is what is left of large parts that cancel. In our repeats of gradients over 0.3 × 10²¹ V/m² that passed our other checks, our DFT code's and VASP's sizes differed by over a quarter at 3 of 36 sites of Pd.", "The gradient at Au1, Au2 and Au3 is less sure than the known error says. Those of linear gold(I) were 11 to 38% too small, and those of square-planar gold(III) up to 1.9 mm/s off, most of all where the measured one is near zero.", "At Sc, Pd1, Pd2 and Pd3, a coarser mesh of k-points may change the gradient by up to a quarter, or by 0.04 × 10²¹ V/m² where it is small.", "Where the asymmetry is near 1, Vzz's sign and axis say little."]}, "run_times": {"this_property": ["Our DFT code, r²SCAN single point with electric field gradients (12 atoms, 960 k-points): 35 s on 16 vCPUs (Intel Xeon).", "Our DFT code, r²SCAN single point with electric field gradients on a coarser k-mesh as a check (12 atoms, 480 k-points): 50 s on 4 vCPUs (Intel Xeon).", "Our DFT code, r²SCAN single point (12 atoms, 480 k-points): 30 s on 16 vCPUs (AMD EPYC).", "Together these used 21 vCPU-minutes."]}}